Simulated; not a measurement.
{"formula": "Rb2UF6", "space_group": "Cmcm", "property": "surface energy and band edges", "of": {"face": "(0 1 0)", "termination": "2 F, with 2 Rb at 0.56 Å beneath it as cut"}, "method": {"name": "r²SCAN+U (U = 1 eV on uranium) on a slab, with HSE06 for the band edges that are marked so", "program": "dft", "known_error": "Magnets with a gap are untested, and on ten faces of other crystals ionisation energies were on average 0.8 eV too low in r²SCAN and 0.4 eV off in HSE06, and up to 1.7 and 1.1 too low. No slab in those tests had a U."}, "notes": ["The slab was started in the crystal's magnetic order, and no other was tried at the face.", "The moments are sizes, for each element's outermost atoms, however deep those lie. Each is within a sphere whose radius is about 0.4 of its atom's shortest bond, so a change in that bond at the face changes the value by that alone.", "The cut breaks 22.9 Rb–F (2.88 to 2.96 Å) bonds per nm², for the two new faces together.", "The slab is bare and stoichiometric. A learned potential (PET-OMat) chose its cut and starting positions, from which r²SCAN+U relaxed it, with its middle held. A reconstruction may have been missed.", "The remaining notes are on the crystal's structure and ground state.", "A real form can lie above another if it is made at high pressure or temperature. DFT can also misrank two forms, as r²SCAN puts rutile above anatase, and hcp Co above bcc.", "The ground state's moments on uranium are the spins alone, without the orbital moments that spin–orbit coupling brings. The real moments on uranium, and their order, may be quite different, or they may vanish.", "In our tests on UO₂, CeO₂ and CeF₃, the gap in r²SCAN+U was about 1 to 3 eV too narrow (against the measured gaps in Chen and Kaltsoyannis, J. Phys. Chem. C 126, 11426, 2022; Lukens et al., Chemical Science, 2023; and Itoh et al., Journal of Luminescence, 2009).", "With spin–orbit coupling a gap in r²SCAN+U is usually too narrow, so it needn't be nearer the real one than the gap without.", "r²SCAN+U can choose the wrong magnetic order, or give one to a crystal that really has none."], "caution": "Some of these results are doubtful; see the notes after them.", "structure": {"cell": {"a": 6.961, "b": 12.165, "c": 7.52}, "sites": [["Rb", "8f", 0, 0.1564, 0.0009], ["U", "4c", 0, 0.4476, 0.25], ["F", "8f", 0, 0.3984, 0.5437], ["F", "8g", 0.1951, 0.2978, 0.25], ["F", "8g", 0.2013, 0.0072, 0.25]], "relaxed_in": "r²SCAN+U (U = 1 eV on uranium)", "starting_structure": "a measured one from the Crystallography Open Database", "slab": {"atoms": 54, "thickness_A": 18.2, "surface_cell": {"a": 6.96, "b": 7.52, "gamma": 90.0}}}, "values": {"surface_energy_J_per_m2": 0.3, "ionisation_energy_eV": 4.5, "electron_affinity_eV": 2.63, "ionisation_energy_hse06_eV": 5.24, "electron_affinity_hse06_eV": 1.8, "gap_at_face_eV": 1.87, "tensile_surface_stress_averaged_over_directions_N_per_m": 0.1, "outer_atoms_move_out_from_slab_middle_A": {"F": -0.13}, "moment_within_spheres_of_topmost_atoms_μB": {"U": 1.67}, "their_moment_within_spheres_in_the_crystal_μB": {"U": 1.67}}, "ground_state": {"method": "r²SCAN+U", "program": "dft", "energy_above_hull_meV_per_atom": 8, "magnetic_order": "ferromagnetic", "kind_of_order_is_decided_in_this_method": false}, "notes_on_the_results": {"notes": ["In HSE06 the crystal and the slab may have their open shells in different states, so its band edges are less sure.", "In the slab's middle, the orbitals that have a U started from the crystal's own filling. Near its faces they went on from a thinner slab's, which had started from that too. The free atoms were slightly shaken. Some or all of the outer uranium ions ended in another filling than the crystal's. The outer ions' other fillings weren't searched, and one may lie lower.", "The values leave out spin–orbit coupling, which takes the crystal's gap from 1.87 to 1.71 eV, and can move both band edges.", "The remaining notes are on the crystal's structure and ground state.", "The crystal lies 8 meV per atom above another structure of this formula, one built by analogy with a form of K₂UF₆, in space group Immm.", "The magnetic order is undecided, since the lowest states are too close to rank with confidence.", "An order of the f orbitals shifts atoms by up to 0.02 Å, which is averaged out in the structure that is given."]}, "run_times": {"this_property": ["The learned potential PET-OMat, first guess at the structure, which DFT may not use (18 atoms): 13 s on 4 vCPUs (Intel Xeon).", "The learned potential PET-OMat, screening and relaxations of candidate slabs, 4 runs (at most 96 atoms): from 86 s (1 face) to 7.1 min (13 faces) on 16 vCPUs (AMD EPYC), summing to 13 min.", "r²SCAN+U single point, with its SCF unconverged, 2 runs (90 atoms, spin-polarised, cell with vacuum): 38 min (6 k-points) and 49 min (9 k-points) on 16 vCPUs (AMD EPYC).", "r²SCAN+U single point, 2 runs (90 atoms, spin-polarised, cell with vacuum): 39 min (6 k-points) and 46 min (9 k-points) on 32 vCPUs (Intel Xeon).", "r²SCAN+U single point, 5 runs (18 atoms, spin-polarised): from 89 s to 5.5 min (both of those: 36 k-points) on 4 vCPUs, summing to 13 min.", "r²SCAN+U single point, 7 runs (spin-polarised, cell with vacuum): from 63 s (36 atoms, 4 k-points) to 9.2 min (90 atoms, 6 k-points) on 16 vCPUs, summing to 24 min.", "r²SCAN+U relaxation in a fixed cell, 6 runs (spin-polarised): from 3.6 min (18 atoms, 36 k-points, 6 steps) to 86 min (90 atoms, 6 k-points, cell with vacuum, 9 steps) on 16 vCPUs (AMD EPYC), summing to 3.4 h.", "r²SCAN+U single point with band energies (90 atoms, 6 k-points, bands at 17 k-points, spin-polarised, cell with vacuum): 17 min on 32 vCPUs (Intel Xeon).", "r²SCAN+U single point with band energies (18 atoms, 3×3×3 k-mesh, bands at 1 k-point, spin-polarised): 62 s on 4 vCPUs (AMD EPYC).", "r²SCAN+U single point with band energies (54 atoms, 9 k-points, bands at 20 k-points, spin-polarised, cell with vacuum): 11 min on 16 vCPUs (AMD EPYC).", "HSE06 single point with band energies, 2 runs (18 atoms, 3×3×3 k-mesh, bands at 5 k-points, spin-polarised): 3.9 to 5.0 min each on 16 vCPUs (AMD EPYC).", "PBEsol+U single point, 3 runs (18 atoms, 12 k-points, spin-polarised): 21 to 52 s each on 4 vCPUs, summing to 2.0 min.", "PBEsol+U search for the lowest filling of the orbitals (18 atoms, 12 k-points, spin-polarised, light settings): 3.9 min on 4 vCPUs (AMD EPYC).", "HSE06 single point, 2 runs (4 k-points, spin-polarised, cell with vacuum): 2.1 h (36 atoms) and 2.2 h (54 atoms) on 16 vCPUs (AMD EPYC).", "Together these used 216 vCPU-hours.", "These runs were for 4 cuts of its faces together."]}}